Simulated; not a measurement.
{"formula": "Sr3AlP3", "space_group": "Cmce", "property": "point defect", "of": {"defect": "P vacancy", "site": ["P", "16g", 0.1576, 0.2004, 0.6189]}, "method": {"name": "r²SCAN+rVV10 supercell at one k-point, searched from several starting structures in PBEsol, corrected for its size, and set against HSE06's band edges", "program": "VASP 6.6.1, with our DFT code for the band edges and the permittivity, and pydefect 0.10.1 for the correction", "known_error": "Seven anion vacancies' levels were 0.6 eV from measured ones on average; formation energies were 0.5 eV off for Schottky and Frenkel pairs, nearly all in halides, and a like calculation of neutral oxygen vacancies was 0.8 eV off."}, "notes": ["The remaining notes are on the crystal's structure and ground state.", "The gap in r²SCAN+rVV10 is typically 20 to 30% too narrow, by our tests."], "caution": "Some of these results are doubtful; see the notes after them.", "structure": {"cell": {"a": 18.642, "b": 6.435, "c": 12.372}, "sites": [["Sr", "8f", 0, 0.1688, 0.1529], ["Sr", "16g", 0.1772, 0.1848, 0.8684], ["Al", "8d", 0.4159, 0, 0], ["P", "8f", 0, 0.2075, 0.4003], ["P", "16g", 0.1576, 0.2004, 0.6189]], "relaxed_in": "r²SCAN+rVV10", "starting_structure": "a calculated one from the Alexandria database"}, "values": {"host_band_gap_eV": 1.79, "stable_charges": [3, 2, 1, 0], "further_charges_may_be_stable": true, "transition_levels": [{"charges": "+3/+2", "above_valence_band_eV": 0.17, "below_conduction_band_eV": 1.63}, {"charges": "+2/+1", "above_valence_band_eV": 0.73, "below_conduction_band_eV": 1.07}, {"charges": "+1/0", "above_valence_band_eV": null, "below_conduction_band_eV": null}], "formation_energy_with_fermi_level_at_valence_band_top_eV": {"+3": -1.06, "+2": -0.89, "+1": -0.16, "0": null}, "formation_energy_with_fermi_level_in_mid_gap_eV": 0.73, "growth_for_these_energies": {"favours_the_defect": "most", "chemical_potentials_from_elements_at_0_K_eV": {"P": -2.31}, "in_equilibrium_with": ["solid Sr₃P₂ from the Materials Project", "solid SrAl₄ from the Materials Project"]}, "opposite_growth": {"chemical_potentials_from_elements_at_0_K_eV": {"P": -0.61}, "in_equilibrium_with": ["solid Sr₃Al₂P₄ from the Materials Project", "solid SrP from the Materials Project"], "adds_to_formation_energy_eV": 1.7}, "unpaired_electrons": {"+3": 0, "+2": 1, "+1": 0}, "capture_of_a_carrier": {"charge_before": 2, "captures": "electron", "zero_phonon_line_eV": 1.07, "relaxation_energy_eV": 0.41, "mean_phonon_energy_meV": 27, "huang_rhys_factor": 14.9, "classical_barrier_to_nonradiative_capture_eV": 0.27, "emission_peak_if_radiative_eV": 0.66, "emission_width_at_300_K_eV": 0.36}}, "ground_state": {"method": "r²SCAN+rVV10", "program": "our DFT code", "energy_above_hull_meV_per_atom": 0, "magnetic_order": "none"}, "notes_on_the_results": {"notes": ["Charges from +3 to +1 were calculated, in a supercell of 56 atoms whose images lie 9.9 Å apart. There, at one mean-value k-point, away from Γ, VASP relaxed six defect structures with PBEsol, and then, with r²SCAN+rVV10, the best at each charge that the defect held. A relaxation stops, often at its first step in the second functional, once it is predicted to gain under 4 meV more in the first or 8 meV in the second, and that gain is counted. One that runs out of steps may have up to 50 meV left. The size correction (after Kumagai and Oba) uses a static permittivity of 14.5 to 16.3 by axis. Of two sites it is on the one that is lowest at a charge of +3, by 0.45 eV in PBEsol. Its other charges were started only there, and on another site its levels may differ.", "Aligned by the mean electrostatic potential, HSE06's valence-band top lies 0.29 eV below r²SCAN+rVV10's, and its conduction-band bottom 0.12 eV above r²SCAN+rVV10's, whose gap is 1.39 eV with the supercell's settings. Unless it is said below, a deep level stays put while those edges move, so its depth changes by that edge's shift.", "The level (+1/0) isn't settled: at a charge of 0, its electron might trap itself in so polar a crystal, and no distortion that would trap it was calculated. It isn't known whether the defect can turn negative.", "At a charge of +3, its nearest Al (at first 2.39 Å away) moves about 0.45 Å outwards. At a charge of +2, with one unpaired electron and 53% of the atoms' spin on three P and one Al, its nearest Al (at first 2.39 Å away) moves about 0.2 Å outwards. At a charge of +1, its nearest Al (at first 2.39 Å away) moves about 0.15 Å inwards.", "At a charge of +2 the defect can capture an electron from the conduction-band bottom, which frees 1.07 eV. The atoms then move, by 2.9 amu^½ Å in mass-weighted distance, and give 0.41 eV to phonons, so the emission peaks at 0.66 eV. Of that relaxation, 0.14 eV is the correction for the cell's size, mostly for the ions' polarisation beyond it. The motion and its forces are only those within the cell. By the forces that set off that motion, the phonons' mean energy is 27 meV, and so the Huang–Rhys factor is 15. That makes the band 0.25 eV wide at half its height in the cold, and 0.36 eV at 300 K. The two states' parabolas cross 0.27 eV up, which is the classical barrier to capture without light. Any error in HSE06's gap passes into these energies. Stiff modes rule the phonons' mean energy, so the Huang–Rhys factor is a lower bound. In our tests in GaN, this method's emission peaks were 0.15 to 0.9 eV too low.", "That near the valence-band top, and at so high a charge, (+3/+2) may not lie in the gap at all, given the error of the correction for the cell's size.", "These further numbers aren't settled. With a calculated band mass of 0.6 free-electron masses, a hydrogen-like model would bind the electron at a charge of 0 by roughly 0.034 eV.", "These numbers aren't settled, and are only for information. With the Fermi level at the valence-band top, the formation energy came out at 1.60 eV or less at a charge of 0. A bound isn't a run's energy, but that of the next charge with a weakly bound carrier added.", "With the Fermi level less than 0.45 eV above the valence-band top its energy is below zero, so it would form until it had pushed the Fermi level back.", "The level (+3/+2) lies inside r²SCAN's own valence band, and would leave the gap if it moved with that edge to HSE06's.", "The remaining notes are on the crystal's structure and ground state.", "Learned potentials relaxed some other structures of this formula and put them higher, and DFT didn't calculate them, so one may still be lower."]}, "run_times": {"this_property": ["Our DFT code, r²SCAN single point (28 atoms, 12 k-points): 15 s on 4 vCPUs (AMD EPYC).", "Our DFT code, r²SCAN single point (28 atoms, 48 k-points): 19 s on 16 vCPUs (AMD EPYC).", "Our DFT code, r²SCAN single point with band energies (28 atoms, 12 k-points, bands at 31 k-points): 17 s on 16 vCPUs (AMD EPYC).", "Our DFT code, r²SCAN single point with band energies (28 atoms, 12 k-points, bands at 4 k-points): 19 s on 4 vCPUs (AMD EPYC).", "Our DFT code, HSE06 single point (28 atoms, 12 k-points): 90 s on 32 vCPUs (AMD EPYC).", "Our DFT code, r²SCAN single point with band energies (28 atoms, 45 k-points, bands at 4 k-points): 10 s on 16 vCPUs (AMD EPYC).", "Our DFT code, r²SCAN DFPT Γ-point phonons, permittivity and Born charges with their ground state (28 atoms, 45 k-points, further k-points of its own for the field's response): 3.6 min on 16 vCPUs (AMD EPYC).", "pydefect, finite-size charge corrections, 11 runs: 2 to 3 s each on 4 vCPUs (AMD EPYC), summing to 29 s.", "Its runs, timed or not, include those on the perfect crystal, and any on an element, but not those behind its hull of competing phases."]}}